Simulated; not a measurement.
{"formula": "Sc2Si", "space_group": "Pnma", "property": "magnetic ground state among collinear orders", "method": {"name": "r²SCAN", "program": "dft", "known_error": "On metals with no moment on V to Ni or in an f shell in our tests, it told rightly whether a magnet has a net moment or is an antiferromagnet in 4 of 7, gave moments to 7 of 18 that have no magnetic order, and made weak magnets' moments several times too large. Its competing phases and elements may have used any of our builds. Put on one zero, their energies agreed within 0.13 meV per atom in nine of ten, but about one magnetic run in fifty ended in another state."}, "notes": ["The moments are spins alone, and a site's is that within a sphere whose radius is about 0.4 of its atom's shortest bond.", "A label such as Sc1 counts that element's sites, in the structure's order.", "r²SCAN can give a metal moments that are too large, or that the real one lacks, and can choose the wrong order."], "caution": "Some of these results are doubtful; see the notes after them.", "values": {"magnetic_order": "ferromagnetic", "kind_of_order_is_decided_in_this_method": true, "net_moment_μB_per_formula_unit": 1.82, "magnetisation_T": 0.35, "site_moments_μB": {"Sc1": 0.48, "Sc2": 0.49, "Si": -0.04}, "spin_polarisation_at_fermi_level_percent": -13, "list_of_orders": [{"order": "parallel spins", "energy_meV_per_magnetic_atom": 0}, {"order": "spins opposed in none of the Sc2–Sc2 pairs at 3.04 Å and all of the Sc1–Sc2 pairs at 3.29 Å (0.2 μB on only half of the Sc)", "energy_meV_per_magnetic_atom": 36}, {"order": "spins opposed in all of the Sc2–Sc2 pairs at 3.04 Å and all of the Sc1–Sc2 pairs at 3.29 Å (0.2 μB on only half of the Sc)", "energy_meV_per_magnetic_atom": 37}]}, "structure": {"cell": {"a": 7.121, "b": 4.092, "c": 8.423}, "sites": [["Sc", "4c", 0.0352, 0.25, 0.1685], ["Sc", "4c", 0.1395, 0.25, 0.5631], ["Si", "4c", 0.2481, 0.25, 0.8715]], "relaxed_in": "r²SCAN", "starting_structure": "a calculated one from the Open Quantum Materials Database"}, "ground_state": {"method": "r²SCAN", "program": "dft", "energy_above_hull_meV_per_atom": 58}, "notes_on_the_results": {"notes": ["By their coarse meshes of k-points, the list's energies can be several meV off.", "The polarisation is averaged over about 0.1 eV, and is negative since it favours the minority spin.", "This is the lowest state found from 17 collinear starts. The list's distances and energies, per Sc, are from rougher runs with fewer k-points, on the structure relaxed from parallel spins. With the two compared states relaxed and with the full k-points, the best other state (spins opposed in all of the Sc2–Sc2 pairs at 3.04 Å and all of Sc1–Sc2 at 3.29 Å) lies 27 meV per Sc higher. The list leaves out further states, from +46 up.", "The best other state, which lay at +37 meV per Sc in the rougher runs, has relaxed into a structure that differs from the ground state's by a strain of up to 2.2% and shifts of up to 0.05 Å. A start with parallel spins that is relaxed from there reaches no clearly lower form."]}}